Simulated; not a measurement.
{"formula": "Li2BeF4", "space_group": "R-3", "property": "relaxed structure and formation energy", "method": {"name": "r²SCAN", "program": "dft", "known_error": "On oxides and halides in our tests, it missed measured formation enthalpies by 0.07 eV per atom and volumes by 1% on average. Its competing phases and elements may have used any of our builds. Put on one zero, their energies agreed within 0.13 meV per atom in nine of ten, but about one magnetic run in fifty ended in another state."}, "notes": ["A learned potential took the relaxation's first steps, and DFT finished it. No distortion of lower symmetry was looked for, except any that an order of spins or orbitals brings, so the crystal may be unstable against one.", "The hull is built from a list of measured and predicted phases of these elements, in the same method. Most of those were relaxed by a learned potential and then loosely by DFT, which in a few left the potential's cell as it was.", "A label such as Li1 counts that element's sites, in the structure's order.", "The formation energy is relative to bcc Li, hcp Be and F₂ molecules.", "The gap of a halide in r²SCAN is typically 25 to 35% too narrow, by our tests."], "values": {"formation_energy_eV_per_atom": -3.331, "energy_above_hull_meV_per_atom": 0, "cohesive_energy_eV_per_atom": 4.83, "band_gap_eV": 8.6, "gap_is_direct": true, "least_direct_gap_eV": 8.6, "density_g_per_cm3": 2.19, "volume_Å3_per_atom": 10.7, "magnetic_order": "none", "dimensions_of_bonding": 3, "is_polar": false, "nearest_neighbours_Å": {"Be–F": 1.55, "Li–F": 1.84}, "neighbours": {"Li1 and Li2": "4 F at 1.84 to 1.88 Å [LiF₄ tetrahedron, angles 104 to 117°]", "Be": "4 F (2 at 1.55 and 2 at 1.56 Å) [BeF₄ tetrahedron]", "F1, F2, F3 and F4": "1 Be at 1.55 to 1.56 Å and 2 Li at 1.84 to 1.88 Å"}, "shortest_distances_of_other_pairs_Å": {"Li–Be": 2.94, "Li–Li": 2.95, "Be–Be": 3.95}, "lowest_mixture_of_other_formulas": [{"formula": "LiBeF3", "space_group": "C2/c", "share_of_atoms": 0.714, "formation_energy_eV_per_atom": -3.383, "structure_is_from": "Alexandria"}, {"formula": "LiF", "space_group": "Fm-3m", "share_of_atoms": 0.286, "formation_energy_eV_per_atom": -3.171, "structure_is_from": "the Materials Project"}], "energy_above_that_mixture_meV_per_atom": -8}, "measured": ["Measured at an unlisted temperature: a = 13.290 Å and c = 8.910 Å (Burns and Gordon, Acta Crystallographica 20, 135, 1966; COD 2310361). The relaxed volume is 1.1% smaller. In the measured cell, the relaxed fractional coordinates put every atom within 0.02 Å of its measured place.", "The measured enthalpy of formation is −3.365 eV per atom, at room temperature, taken here to be of the form with space group R-3 (quoted by Friedrich et al., arXiv:1811.08952, 2018).", "The measured melting point is 732 K (quoted by Shang et al., arXiv:2505.10692, 2025).", "The measured refractive index is 1.319, for light polarised along c (quoted by Weaver et al., ORNL-2896, 1960).", "The measured refractive index is 1.312, for light polarised in the basal plane (quoted by Weaver et al., ORNL-2896, 1960).", "A measured enthalpy of formation is usually for about 298 K, and from the elements in their standard states. It includes zero-point motion and the heat that the compound and its elements take up from 0 K, which a calculated formation energy leaves out.", "Measured: formation enthalpy -544.25 kcal/mol (298 K).", "Measured: formation enthalpy -2274 kJ/mol (298 K).", "Measured: formation enthalpy -2273 kJ/mol (298 K, Kubaschewski's thermochemical tables).", "Measured: volume 10.82 Å³/atom (diffraction)."], "structure": {"cell": {"a": 13.257, "c": 8.856}, "sites": [["Li", "18f", 0.0168, 0.2078, 0.0851], ["Li", "18f", 0.0209, 0.2148, 0.4183], ["Be", "18f", 0.0157, 0.2122, 0.7504], ["F", "18f", 0.0057, 0.3237, 0.7512], ["F", "18f", 0.0762, 0.2046, 0.8963], ["F", "18f", 0.0827, 0.21, 0.6067], ["F", "18f", 0.1055, 0.2158, 0.2521]], "relaxed_in": "r²SCAN", "before_relaxation": {"source": "a measured one from the Crystallography Open Database", "space_group": "R-3", "cell": {"a": 13.29, "c": 8.91}, "sites": [["Li", "18f", 0.0163, 0.2073, 0.0849], ["Li", "18f", 0.0215, 0.2154, 0.4184], ["Be", "18f", 0.0155, 0.2117, 0.7507], ["F", "18f", 0.0059, 0.3232, 0.7514], ["F", "18f", 0.075, 0.2035, 0.8959], ["F", "18f", 0.0818, 0.2092, 0.6077], ["F", "18f", 0.1058, 0.2163, 0.2519]]}}, "notes_on_the_results": {"notes": ["Through its 4 F, each Li shares corners with 4 Li (Li–F–Li 106 to 112°) and 4 Be. Through its 4 F, Be shares corners with 8 Li.", "Another structure of this formula, one built by analogy with a form of Na₂BeF₄, in space group Pnma, lies 1 meV per atom above the crystal, which counts as a tie, and its volume is about 16% smaller.", "The relaxed crystal is itself among the listed phases, one from the Materials Project, and the Materials Project or the COD lists a sample in its space group.", "No moments survive from a start with parallel spins.", "The band gap is direct, at Γ. The valence bands are as high at a point near k = (0.07, 0, 0.27), to within 0.01 eV. Here k is in the reciprocal axes of the conventional cell."]}, "run_times": {"relaxation_and_ground_state": ["The learned potential PET-MAD, first guess at the structure, which DFT may not use (42 atoms): 11 s on 4 vCPUs (AMD EPYC).", "r²SCAN single point, 2 runs (42 atoms): 6 s (5×5×5 k-mesh) and 8 s (3×3×3 k-mesh, spin-polarised) on 16 vCPUs (AMD EPYC).", "r²SCAN relaxation (42 atoms, 3×3×3 k-mesh, 5 steps): 8 s on 16 vCPUs (AMD EPYC).", "r²SCAN single point with band energies, 2 runs (42 atoms, 3×3×3 k-mesh): 7 s (bands at 22 k-points) and 8 s (bands at 47 k-points) on 16 vCPUs (AMD EPYC).", "Together these used 11 vCPU-minutes."]}}